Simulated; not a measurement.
{"formula": "Sr5Al5Sn", "space_group": "P-6m2", "property": "plasma frequency and Fermi velocity", "method": {"name": "r²SCAN", "program": "The DFT code and BoltzTraP2 26.3.1", "known_error": "In our tests on 28 metals, its plasma frequencies missed the measured ones by 13% in the median and were mostly too high, most of all in the magnets Fe and FeSn, at 1.7 and 2.6 times the measured."}, "notes": ["BoltzTraP2 interpolated the bands from 150 irreducible k-points. The sums over the Fermi surface are at 300 K, without spin–orbit coupling. The plasma frequency is Drude's, unscreened. All electrons are taken to have one mean free path λ, which isn't calculated. Correlations that make electrons heavier are left out."], "structure": {"cell": {"a": 5.82, "c": 10.836}, "sites": [["Sr", "1a", 0, 0, 0], ["Sr", "2h", "1/3", "2/3", 0.3265], ["Sr", "2i", "2/3", "1/3", 0.1946], ["Al", "2g", 0, 0, 0.3087], ["Al", "3k", 0.8274, 0.1726, 0.5], ["Sn", "1c", "1/3", "2/3", 0]], "relaxed_in": "r²SCAN", "starting_structure": "a calculated one, made by putting other elements into a structure from the Materials Project or the Crystallography Open Database and relaxing it with the learned potential PET-OMat"}, "values": {"plasma_frequency_eV": 2.55, "rms_fermi_velocity_1e5_m_per_s": 4.52, "resistivity_times_mean_free_path_1e-16_ohm_m2": 36.0, "lowest_plasma_frequency_eV": 2.44, "highest_plasma_frequency_eV": 2.59, "resistivity_times_mean_free_path_along_best_axis_1e-16_ohm_m2": 33.9, "resistivity_times_mean_free_path_along_worst_axis_1e-16_ohm_m2": 41.2}, "ground_state": {"method": "r²SCAN", "program": "dft", "energy_above_hull_meV_per_atom": 2, "magnetic_order": "none"}, "notes_on_the_results": {"notes": ["The plasma frequency is 2.59 eV in the ab plane and 2.44 along c, with a root mean square of 2.55. On their own k-mesh, these sums have 0.35 states per eV and atom at the Fermi level.", "The resistivity times λ is 33.9 × 10⁻¹⁶ Ω m² in the ab plane and 41.2 along c, with a harmonic mean of 36.0."]}, "run_times": {"this_property": ["r²SCAN single point with band energies (11 atoms, 196 k-points, bands at 30 k-points): 25 s on 4 vCPUs (AMD EPYC).", "r²SCAN single point with band energies, 4 runs (11 atoms, 196 k-points): from 9 s (bands at 150 k-points) to 24 s (bands at 320 k-points) on 16 vCPUs (AMD EPYC), summing to 61 s.", "BoltzTraP2, band interpolation and Boltzmann transport, 3 runs (11 atoms, 4 bands): from 3 s (30 irreducible k-points) to 4 s (150 irreducible k-points) on 4 vCPUs (AMD EPYC), summing to 10 s.", "Together these used 19 vCPU-minutes."]}}